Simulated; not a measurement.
{"formula": "Zr3P2", "space_group": "Pnma", "property": "electric field gradients and quadrupole couplings", "method": {"name": "r²SCAN", "program": "dft", "known_error": "In our tests on 74 crystals, 83 quadrupole couplings of various elements lay typically 10% from the measured ones, and within 25% four times in five, though small ones can be far off."}, "notes": ["The gradients are for atoms at rest. Vzz is the tensor's principal value of largest size. A coupling is the size of eQVzz/h, for the isotope's tabulated quadrupole moment Q (Stone, IAEA, INDC(NDS)-0833, 2021). A site's number counts its element's sites in the structure's order."], "caution": "Some of these results are doubtful; see the notes after them.", "structure": {"cell": {"a": 10.288, "b": 3.675, "c": 9.929}, "sites": [["Zr", "4c", 0.0456, 0.25, 0.1271], ["Zr", "4c", 0.2177, 0.25, 0.7986], ["Zr", "4c", 0.3772, 0.25, 0.0651], ["P", "4c", 0.3074, 0.25, 0.5011], ["P", "4c", 0.4758, 0.25, 0.82]], "relaxed_in": "r²SCAN", "starting_structure": "a calculated one from the Open Quantum Materials Database"}, "values": {"sites": {"Zr1": {"Vzz_1e21_V_per_m2": 1.32, "asymmetry": 0.87, "Vzz_axis": "at 52° to its shortest bond (to P)", "isotope": "91Zr", "quadrupole_coupling_size_MHz": 5.63, "highest_NQR_line_MHz": 1.52}, "Zr2": {"Vzz_1e21_V_per_m2": 4.37, "asymmetry": 0.82, "Vzz_axis": "at 59° to its shortest bond (to P)", "isotope": "91Zr", "quadrupole_coupling_size_MHz": 18.6, "highest_NQR_line_MHz": 5.07}, "Zr3": {"Vzz_1e21_V_per_m2": -5.49, "asymmetry": 0.91, "Vzz_axis": "at 35° to its shortest bond (to P)", "isotope": "91Zr", "quadrupole_coupling_size_MHz": 23.4, "highest_NQR_line_MHz": 6.28}, "P1": {"Vzz_1e21_V_per_m2": 2.46, "asymmetry": 0.09}, "P2": {"Vzz_1e21_V_per_m2": 0.59, "asymmetry": 0.34}}}, "ground_state": {"method": "r²SCAN", "program": "dft", "energy_above_hull_meV_per_atom": 0, "magnetic_order": "none"}, "notes_on_the_results": {"notes": ["At P1 and P2, a coarser mesh of k-points may change the gradient by up to a quarter, or by 0.04 × 10²¹ V/m² where it is small.", "Where the asymmetry is near 1, Vzz's sign and axis say little."]}, "run_times": {"this_property": ["r²SCAN single point with electric field gradients, 2 runs (20 atoms): 21 s (264 k-points) and 32 s (520 k-points) on 16 vCPUs (Intel Xeon)."]}}